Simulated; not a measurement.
{"title": "Ir dissolved in hexagonal MoC", "series": ["Guests in hexagonal MoC, between the sites", "Guests in hexagonal MoC, on the C site", "Guests in hexagonal MoC, on the Mo site", "Ir in conducting carbides, between the sites", "Ir in conducting carbides, on a metal's site", "Ir in conducting carbides, on a non-metal's site"], "method": "Plane-wave PAW DFT in our DFT code, in a neutral periodic cell of the ideal crystal, of fixed size, at 0 K, with no zero-point energy or spin–orbit coupling. The learned potential PET-OMat-S 1.0 proposed starting structures, and gives none of the values. r²SCAN relaxed them with quicker settings: a 2×2×2 k-mesh, a smearing of 0.2 eV, coarser grids, larger cores for a host's late metals, and plane waves that fade out around 390 eV. r²SCAN's energies are single points at those structures, on a 6×6×6 mesh (interpolated from a coarser one) with that cutoff at 570 eV and a search for lower electronic and magnetic states, and are extrapolated from a smearing of 0.1 eV to none. PBEsol, RPBE and optB86b-vdW gave single points on the coarse mesh, with spin only where r²SCAN has moments and with those structures stretched to each one's own lattice, and take r²SCAN's correction for the mesh.", "definitions": "A solution energy is that of putting one guest atom in the crystal, and is positive where that costs energy. The guest comes from face-centred cubic Ir. A removed host atom goes to a reservoir at either of two limits. Each is where the host meets that pure element (body-centred cubic Mo; diamond) or, if that comes first, where the other element's vacancies cost nothing. Each method has its own limits, which are named as in r²SCAN. These are outer bounds, which ignore antisites, the host's other compounds and any that the guest would form. A relaxation volume is by how much the defect would swell the crystal at a fixed shape (which the bulk modulus also assumes), from the cell's pressure. The strain energy is roughly what that swelling would take off the solution energy, and hasn't been taken off. A route's highest saddle includes the making of any vacancy, and so is its activation energy in equilibrium, along its easiest direction. Routes and sites that aren't listed aren't compared, and may be lower.", "known_errors": "These solution energies haven't been checked against measurements. Interstitials' barriers in compounds haven't been checked against measurements. In compounds, activation energies were on average 51% off the measured ones, and 9 of 10 were too high. That misses our mark for the values. In tests, a final mesh 1.6 times as dense moved 9 solution energies by 0.03 eV on average (0.9% of their size, and 0.06 eV at most). Cells of twice the size moved 15 solution energies by 0.05 eV on average (1.4% of their size, and 0.19 eV at most). VASP in our DFT code's place moved 9 solution energies by 0.01 eV on average (0.3% of their size, and 0.03 eV at most).", "doubts": ["Some of these results are doubtful; see the notes after them."], "host": {"name": "hexagonal MoC", "structure": "WC type", "space_group": "P-6m2 (187)", "r²SCAN lattice constants, Å": [2.912, 2.912, 2.817], "r²SCAN bulk modulus, GPa": 365, "supercell": "128 sites, at least 11.27 Å from their images", "formation energy, eV per atom": {"r²SCAN": -0.21, "PBEsol": -0.22, "RPBE": -0.18, "optB86b-vdW": -0.22}, "r²SCAN mean Bader charges, e": {"Mo": 1.34, "C": -1.34}, "r²SCAN chemical potentials, in eV from the pure elements'": {"Mo-rich": {"Mo": 0.0, "C": -0.43}, "C-rich": {"Mo": -0.43, "C": 0.0}}}, "sites": {"on the Mo site": {"solution energy, eV": {"against pure Mo": {"r²SCAN": 1.54, "PBEsol": 1.48, "RPBE": 1.5, "optB86b-vdW": 1.54}, "Mo-rich": {"r²SCAN": 1.54, "PBEsol": 1.48, "RPBE": 1.5, "optB86b-vdW": 1.54}, "C-rich": {"r²SCAN": 1.11, "PBEsol": 1.03, "RPBE": 1.13, "optB86b-vdW": 1.09}}, "agreement": "r²SCAN, PBEsol, RPBE and optB86b-vdW put its value against pure Mo from 1.48 to 1.54 eV, a spread of 4% of r²SCAN's value.", "in r²SCAN": {"guest's nearest atoms' distances, Å": {"C": [2.2, 2.2, 2.2, 2.2, 2.2, 2.2], "Mo": [2.82, 2.82]}, "guest's Bader charge, e": 0.32, "guest's Bader volume, Å³": 14.0, "guest's moment, μB": 0.0, "relaxation volume, Å³": -0.8, "those distances in the perfect crystal, Å": {"C": [2.19, 2.19, 2.19, 2.19, 2.19, 2.19], "Mo": [2.82, 2.82]}, "guest's distance from the site, Å": 0.0, "largest move of a host atom, Å": 0.02, "strain energy of the fixed cell, eV": 0.0, "atoms around the guest (x y z from it, Å)": "C -1.47 -0.85 1.40; C 1.47 -0.85 1.40; C 1.47 -0.85 -1.40; C -1.47 -0.85 -1.40; C 0.00 1.70 1.40; C 0.00 1.70 -1.40; Mo 0.00 0.00 2.82; Mo 0.00 0.00 -2.82; Mo 1.46 -2.52 0.00; Mo -1.46 -2.52 0.00; Mo 2.91 0.00 0.00; Mo -2.91 0.00 0.00; Mo 1.45 2.52 0.00; Mo -1.45 2.52 0.00"}}, "on the C site": {"solution energy, eV": {"against pure C": {"r²SCAN": 6.8, "PBEsol": 7.01, "RPBE": 6.56, "optB86b-vdW": 6.81}, "Mo-rich": {"r²SCAN": 6.37, "PBEsol": 6.57, "RPBE": 6.19, "optB86b-vdW": 6.36}, "C-rich": {"r²SCAN": 6.8, "PBEsol": 7.01, "RPBE": 6.56, "optB86b-vdW": 6.81}}, "agreement": "r²SCAN, PBEsol, RPBE and optB86b-vdW put its value against pure C from 6.56 to 7.01 eV, a spread of 7% of r²SCAN's value.", "in r²SCAN": {"guest's nearest atoms' distances, Å": {"Mo": [2.31, 2.31, 2.31, 2.55, 2.55, 2.56], "C": [2.33, 3.0, 3.0]}, "guest's Bader charge, e": -0.7, "guest's Bader volume, Å³": 15.7, "guest's moment, μB": 0.0, "relaxation volume, Å³": 15.7, "those distances in the perfect crystal, Å": {"Mo": [2.19, 2.19, 2.19, 2.19, 2.19, 2.19], "C": [2.82, 2.82]}, "guest's distance from the site, Å": 0.42, "largest move of a host atom, Å": 0.37, "strain energy of the fixed cell, eV": 0.21, "atoms around the guest (x y z from it, Å)": "Mo 1.76 1.02 1.09; Mo -1.76 1.02 1.09; Mo 0.00 -2.04 1.09; C 0.00 0.00 2.33; Mo -1.51 0.88 -1.86; Mo 1.51 0.88 -1.86; Mo 0.00 -1.74 -1.87; C -1.47 -2.58 -0.44; C 1.47 -2.58 -0.44; C -2.97 0.02 -0.44; C 2.97 0.02 -0.44; C -1.50 2.57 -0.44; C 1.50 2.57 -0.44; C 0.00 0.00 -3.23; Mo -2.91 -1.68 0.98"}}, "added, as an interstitial": {"solution energy, eV": {"r²SCAN": 9.56, "PBEsol": 9.57, "RPBE": 9.24, "optB86b-vdW": 9.5}, "agreement": "r²SCAN, PBEsol, RPBE and optB86b-vdW put it from 9.24 to 9.57 eV, a spread of 3% of r²SCAN's value.", "in r²SCAN": {"form": "The guest is on a site of C, 0.46 Å from its centre. An atom of C (2.1 Å from the guest) lies off the sites, 1.58 Å from an atom of C.", "guest's nearest atoms' distances, Å": {"C": [2.07, 2.34], "Mo": [2.29, 2.36, 2.36, 2.48, 2.61, 2.61]}, "guest's Bader charge, e": -0.51, "guest's Bader volume, Å³": 14.6, "guest's moment, μB": 0.0, "relaxation volume, Å³": 20.2, "atoms around the guest (x y z from it, Å)": "C 1.76 -1.01 -0.40; Mo -1.71 1.00 1.15; C 0.14 -0.07 2.33; Mo 0.16 -2.07 1.11; Mo 1.87 0.91 1.11; Mo -1.41 0.82 -1.88; Mo 0.14 -1.81 -1.88; Mo 1.64 0.80 -1.87; C -2.84 -0.06 -0.46; C -1.35 2.51 -0.45; C -1.31 -2.64 -0.44; C 1.64 2.47 -0.44; C 1.70 -2.58 -0.44; C 3.09 -0.17 -0.44; C 0.13 -0.07 -3.23; Mo -2.75 -1.76 0.98; Mo 0.16 3.28 0.98", "strain energy of the fixed cell, eV": 0.35}}}, "compared": {"Mo-rich": {"lowest of these sites": {"r²SCAN": "Mo site", "PBEsol": "Mo site", "RPBE": "Mo site", "optB86b-vdW": "Mo site"}, "each route's highest saddle over the guest on its lowest site, eV": {"as an interstitial": {"r²SCAN": 9.1, "PBEsol": 9.36, "RPBE": 8.77, "optB86b-vdW": 9.05}, "by Mo vacancies": {"r²SCAN": 8.97, "PBEsol": 9.43, "RPBE": 8.47, "optB86b-vdW": 9.12}, "by C vacancies": {"r²SCAN": 8.53, "PBEsol": 8.68, "RPBE": 8.01, "optB86b-vdW": 8.39}}, "lowest of these routes": {"r²SCAN": "by C vacancies", "PBEsol": "by C vacancies", "RPBE": "by C vacancies", "optB86b-vdW": "by C vacancies"}}, "C-rich": {"lowest of these sites": {"r²SCAN": "Mo site", "PBEsol": "Mo site", "RPBE": "Mo site", "optB86b-vdW": "Mo site"}, "each route's highest saddle over the guest on its lowest site, eV": {"as an interstitial": {"r²SCAN": 9.53, "PBEsol": 9.81, "RPBE": 9.14, "optB86b-vdW": 9.5}, "by Mo vacancies": {"r²SCAN": 8.54, "PBEsol": 8.98, "RPBE": 8.1, "optB86b-vdW": 8.67}, "by C vacancies": {"r²SCAN": 9.81, "PBEsol": 10.03, "RPBE": 9.11, "optB86b-vdW": 9.74}}, "lowest of these routes": {"r²SCAN": "by Mo vacancies", "PBEsol": "by Mo vacancies", "RPBE": "by Mo vacancies", "optB86b-vdW": "by Mo vacancies"}}}, "notes_on_the_results": {"doubts": ["In r²SCAN the guest and a vacancy on the C sites still attract by 0.21 eV when 5.04 Å apart. If that comes from the cell's size, that site's solution, binding and activation energies are off by up to as much.", "The route by C vacancies has doubts, which its own record lists."]}, "run_times": ["r²SCAN relaxation of the perfect supercell, in our DFT code (128 atoms): 54 s on 16 vCPUs (AMD EPYC).", "r²SCAN single points at the full cutoff, on the fine mesh with a search for lower electronic states, and on the coarse mesh, in our DFT code, 10 runs (128 to 129 atoms): 33 to 46 s each on one H100.", "single points in PBEsol, RPBE, optB86b-vdW, in our DFT code, 4 runs (128 to 129 atoms): 10 to 58 s each on one H100.", "relaxations of a reference crystal or molecule in each functional, in our DFT code, 8 runs (1 to 8 atoms): 8 to 29 s each on 8 vCPUs (AMD EPYC, AMD EPYC 9755, Intel Xeon, Intel Xeon 6975P-C).", "a search for single sites' forms with the learned potential PET-OMat-S 1.0, which only proposes structures, 2 runs (128 atoms): 46 to 60 s each on 4 vCPUs (Intel Xeon).", "r²SCAN relaxations of one site, in our DFT code, 2 runs (128 atoms): 227 to 354 s each on 8 vCPUs (AMD EPYC 9755).", "a search for forms and paths with the learned potential PET-OMat-S 1.0, which only proposes structures (129 atoms): 6,562 s on 8 vCPUs (AMD EPYC).", "a stretch of the search for the lowest path, which is many r²SCAN relaxations and elastic bands, in our DFT code (129 atoms): 1,997 s on one H100."]}